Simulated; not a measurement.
{"formula": "Sc2MgNi", "space_group": "P4/mmm", "property": "relaxed structure and formation energy", "method": {"name": "r²SCAN", "program": "dft", "known_error": "On alloys and other crystals with few anions or none in our tests, it missed measured formation enthalpies by 0.05 eV per atom and volumes by 1.5% on average. Its competing phases and elements may have used any of our builds. Put on one zero, their energies agreed within 0.13 meV per atom in nine of ten, but about one magnetic run in fifty ended in another state."}, "notes": ["A learned potential took the relaxation's first steps, and DFT finished it. No distortion of lower symmetry was looked for, except any that an order of spins or orbitals brings, so the crystal may be unstable against one.", "The hull is built from a list of measured and predicted phases of these elements, in the same method. Most of those were relaxed by a learned potential and then loosely by DFT, which in a few left the potential's cell as it was.", "In our tests the cohesive energies of 22 transition metals missed by 0.4 eV per atom on average, and a compound carries its elements' errors in proportion.", "The states at the Fermi level are averaged over about 0.1 eV.", "The formation energy is relative to hcp Sc (ferromagnetic in r²SCAN, unlike the real metal; the moments lower that metal by about 40 meV per Sc atom), hcp Mg and ferromagnetic fcc Ni.", "Our list of phases has no other structure of this formula, so none was compared."], "structure": {"cell": {"a": 3.175, "c": 7.813}, "sites": [["Sc", "2g", 0, 0, 0.3056], ["Mg", "1c", 0.5, 0.5, 0], ["Ni", "1d", 0.5, 0.5, 0.5]], "relaxed_in": "r²SCAN", "before_relaxation": {"source": "a calculated one from the Alexandria database", "space_group": "P4/mmm", "cell": {"a": 3.238, "c": 7.522}, "sites": [["Sc", "2g", 0, 0, 0.3001], ["Mg", "1c", 0.5, 0.5, 0], ["Ni", "1d", 0.5, 0.5, 0.5]]}}, "values": {"formation_energy_eV_per_atom": -0.263, "energy_above_hull_meV_per_atom": 13, "cohesive_energy_eV_per_atom": 3.87, "band_gap_eV": 0.0, "states_at_fermi_level_per_eV_per_atom": 0.73, "unenhanced_sommerfeld_coefficient_mJ_per_K2_per_mol_of_atoms": 1.71, "density_g_per_cm3": 3.65, "volume_Å3_per_atom": 19.69, "magnetic_order": "none", "dimensions_of_bonding": 3, "is_polar": false, "nearest_neighbours_Å": {"Sc–Ni": 2.71, "Mg–Mg": 3.18}, "neighbours": {"Sc": "4 Ni at 2.71 Å, 5 Sc (1 at 3.04 and 4 at 3.18 Å) and 4 Mg at 3.28 Å", "Mg": "4 Mg at 3.18 Å and 8 Sc at 3.28 Å [cuboctahedron]", "Ni": "8 Sc at 2.71 Å [cube]"}, "shortest_distances_of_other_pairs_Å": {"Ni–Ni": 3.18, "Mg–Ni": 3.91}, "lowest_mixture_of_other_formulas": [{"formula": "Sc9Mg5Ni4", "space_group": "P4/mmm", "share_of_atoms": 0.9, "formation_energy_eV_per_atom": -0.255, "structure_is_by_analogy": true}, {"formula": "ScNi", "space_group": "Pm-3m", "share_of_atoms": 0.1, "formation_energy_eV_per_atom": -0.466, "structure_is_from": "the Materials Project"}], "energy_above_that_mixture_meV_per_atom": 13}, "notes_on_the_results": {"notes": ["The relaxed crystal is itself among the listed phases, one from Alexandria.", "No lower state came from starting with parallel or opposed spins. The first, coarse run had moments, which died in the relaxation."]}, "run_times": {"relaxation_and_ground_state": ["The learned potential PET-OMat, first guess at the structure, which DFT may not use (4 atoms): 11 s on 4 vCPUs (AMD EPYC).", "r²SCAN single point, 11 runs: from 5 s (4 atoms, 512 k-points, light settings) to 19 s (8 atoms, 256 k-points, spin-polarised, light settings) on 4 vCPUs (AMD EPYC), summing to 1.9 min.", "r²SCAN relaxation, 2 runs (4 atoms, 486 k-points, spin-polarised, 7 steps): 19 to 23 s each on 4 vCPUs (AMD EPYC).", "r²SCAN relaxation (4 atoms, 2,700 k-points, 7 steps): 14 s on 16 vCPUs (AMD EPYC).", "r²SCAN single point with band energies (4 atoms, 576 k-points, bands at 256 k-points): 10 s on 4 vCPUs (AMD EPYC).", "Together these used 15 vCPU-minutes."]}}